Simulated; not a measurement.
{"formula": "Ca3Co4P4", "space_group": "I-43m", "property": "magnetic ground state among collinear orders", "method": {"name": "r²SCAN", "program": "dft", "known_error": "On metals of V to Ni other than oxides and halides in our tests, it told rightly whether a magnet has a net moment or is an antiferromagnet in 82 of 96, made strong magnets' net moments 14% too large on average, and gave moments to 13 of 22 that have no magnetic order. Its competing phases and elements may have used one too. Put on one zero, their energies agreed within 0.13 meV per atom in nine of ten, but about one magnetic run in fifty ended in another state."}, "notes": ["The moments are spins alone, and a site's is that within a sphere whose radius is about 0.4 of its atom's shortest bond.", "The polarisation is averaged over about 0.1 eV.", "Moments that are too large can reverse the polarisation's sign, as they do in iron.", "r²SCAN puts the magnetic metals Cr, Fe and Co too low in energy beside many of their compounds, so one that has been made can seem unstable, most of all where that element is among its competing phases.", "In our tests r²SCAN made most magnetic metals' net moments too large, a few by over half. A weak moment can be several times too large, and even a large one may not be real."], "caution": "Some of these results are doubtful; see the notes after them.", "structure": {"cell": {"a": 6.967}, "sites": [["Ca", "6b", 0, 0.5, 0.5], ["Co", "8c", 0.1343, 0.1343, 0.1343], ["P", "8c", 0.315, 0.315, 0.315]], "relaxed_in": "r²SCAN", "starting_structure": "a calculated one from the Alexandria database"}, "values": {"magnetic_order": "ferromagnetic", "kind_of_order_is_decided_in_this_method": false, "net_moment_μB_per_formula_unit": 2.02, "magnetisation_T": 0.14, "site_moments_μB": {"Co": 0.56}, "spin_polarisation_at_fermi_level_percent": 86, "list_of_orders": [{"order": "parallel spins", "energy_meV_per_magnetic_atom": 0}, {"order": "spins opposed in none of the Co–Co pairs at 2.65 Å, half at 4.16 Å and 2/3 at 5.43 Å (0.8 μB on Co)", "energy_meV_per_magnetic_atom": 3.9}, {"order": "spins opposed in none of the Co–Co pairs at 2.65 Å, half at 4.16 Å and all at 5.43 Å (0.8 μB on Co)", "energy_meV_per_magnetic_atom": 6.1}, {"order": "spins opposed in none of the Co–Co pairs at 2.65 Å, all at 4.16 Å and none at 5.43 Å (0.8 μB on Co)", "energy_meV_per_magnetic_atom": 6.9}, {"order": "spins opposed in all of the Co–Co pairs at 2.65 Å, all at 4.16 Å and none at 5.43 Å (0.7 μB on only half of the Co)", "energy_meV_per_magnetic_atom": 65}]}, "ground_state": {"method": "r²SCAN", "program": "dft", "energy_above_hull_meV_per_atom": 42}, "notes_on_the_results": {"notes": ["By their coarse meshes of k-points, the list's energies can be several meV off.", "The magnetic order is undecided, since the lowest states are too close to rank with confidence. One of them has opposed spins and no net moment, and the values are for another.", "This is the lowest state found from nine collinear starts. The list's distances and energies, per Co, are from rougher runs with fewer k-points, on the structure relaxed from parallel spins. With the two compared states relaxed and with the full k-points, the best other state lies 0.7 meV per Co higher. The list leaves out further states, from +61 up.", "The minority spin has a gap of 0.54 eV, with the Fermi level within 0.05 eV of its lower edge."]}}